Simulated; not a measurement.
{"formula": "TlMnNpCl6", "space_group": "P-31c", "property": "refractive index and optical absorption", "method": {"name": "r²SCAN+U+rVV10 by independent particles, moved to HSE06's gap, without excitons, local fields, phonons or spin–orbit coupling", "program": "dft", "known_error": "We have no test on magnets, and in our tests on 54 other crystals with direct gaps over 1.2 eV, it missed the refractive index measured below the gap by 3% on average."}, "notes": ["Spin–orbit coupling, which is left out, splits a partly filled f shell, and may change the gap and this spectrum markedly.", "The onsets share the error of HSE06's gap. We have no test on such magnets, and in our tests on four magnetic dioxides of actinides HSE06 missed the measured gap by 0.3 eV on average.", "Coordinates of k are in the reciprocal axes of the conventional cell.", "The remaining notes are on the crystal's structure and ground state.", "A partly filled 5f shell has several states in r²SCAN, and a calculation can end in one that is up to 0.1 eV per atom above the lowest, with another gap and another ranking of the magnetic orders.", "The ground state's moments on neptunium are the spins alone, without the orbital moments that spin–orbit coupling brings. The real moments on neptunium, and their order, may be quite different, or they may vanish.", "r²SCAN puts the filled 5f levels of neptunium too high and the empty ones too low, so the real gap may be much wider than r²SCAN's, as it was by 1.5 to 2 eV in our tests of three dioxides.", "With spin–orbit coupling a gap in r²SCAN+U+rVV10 is usually too narrow, so it needn't be nearer the real one than the gap without.", "r²SCAN+U+rVV10 can choose the wrong magnetic order, or give one to a crystal that really has none."], "caution": "Some of these results are doubtful; see the notes after them.", "structure": {"cell": {"a": 6.922, "c": 13.164}, "sites": [["Tl", "2b", 0, 0, 0], ["Mn", "2c", "1/3", "2/3", 0.25], ["Np", "2d", "2/3", "1/3", 0.25], ["Cl", "12i", 0.0218, 0.3848, 0.1363]], "relaxed_in": "r²SCAN+U+rVV10 (U = 1.7 eV on Mn)", "starting_structure": "a calculated one from the Alexandria database"}, "values": {"refractive_index_at_long_wavelengths": 1.77, "electronic_permittivity": 3.13, "refractive_index_at_589_nm": 1.8, "refractive_index_at_589_nm_by_polarisation": {"across c": 1.81, "along c": 1.78}, "birefringence_at_long_wavelengths": 0.042, "birefringence_at_589_nm": 0.05, "abbe_number": 34, "onset_of_direct_absorption_at_1_per_μm_eV": 3.91, "onset_above_band_gap_eV": 0.24, "onset_of_direct_absorption_at_10_per_μm_eV": 4.68, "direct_absorption_at_589_nm_per_μm": 0, "efficiency_of_an_ideal_solar_cell_0.5_μm_thick_by_direct_absorption_percent": 0.3}, "ground_state": {"method": "r²SCAN+U+rVV10", "program": "dft", "energy_above_hull_meV_per_atom": 82, "magnetic_order": "ferrimagnetic"}, "notes_on_the_results": {"notes": ["Every transition is moved up by 1.77 eV, which makes the least direct gap 3.67 eV, as in HSE06. That is also its band gap.", "The transition across r²SCAN+U+rVV10's least direct gap, at a point near k = (0.33, −0.16, 0.1), is forbidden or nearly so: its Kane energy 2|p|²/m is under 0.01 eV. No transition at that point up to 3.0 eV higher has a mean Kane energy of 1 eV.", "Some polarisation reaches 1 per μm at 3.68 eV, but from 4.00 to 4.49 eV none does, and only at 4.63 eV do they all. By axis, it is first reached at 3.76 eV across c and 4.56 eV along c. In between, the strongest absorption falls back to 0.00 per μm, at 4.32 eV.", "Up to 11 eV, the mean ε₂, smoothed by 0.1 eV, has peaks of 0.99 at 4.8 eV and 5.0 at 8.3 eV.", "In a magnet one shift for all transitions is crude, and those within an ion's own shell, which colour many such crystals, are missing. Its magnetic order, with its orbitals, has less symmetry than the given structure, and so adds to any difference between polarisations. Domains, or warmth, would average that part out. With Tl and Np, spin–orbit coupling could lower the edge by anything from almost nothing to about 1.2 eV, and no value from this spectrum is corrected for that. If p, d or f levels of Tl and Np form a band edge, spin–orbit coupling mixes them, which can brighten a weak or forbidden transition, though not one that parity forbids, and can shrink the spread between polarisations. r²SCAN+U+rVV10 misplaces the f levels of Np, so the transitions from or to them are unreliable.", "The order of its spins splits polarisations that the given structure makes alike, so the spread of the onsets is unsure, and the birefringence may owe something to that order.", "A weaker band lies below the main absorption, and the onset at 1 per μm may be either's.", "The remaining notes are on the crystal's structure and ground state.", "A distortion to a lower symmetry strains the crystal by up to 1.2% and shifts atoms by up to 0.06 Å, which is averaged out in the structure that is given."]}, "run_times": {"this_property": ["HSE06 single point with band energies, 2 runs (18 atoms, 18 k-points, bands at 9 k-points, spin-polarised): 7.9 to 14 min each on 32 vCPUs (Intel Xeon).", "PBEsol+U single point, 2 runs (18 atoms, 6 k-points, spin-polarised): 23 s to 4.3 min each on 4 vCPUs (Intel Xeon).", "PBEsol+U search for the lowest filling of the orbitals (18 atoms, 6 k-points, spin-polarised, light settings): 2.6 min on 4 vCPUs (Intel Xeon).", "r²SCAN+U+rVV10 single point with independent-particle optics, 2 runs (18 atoms, 96 k-points, spin-polarised): 5.1 min (1 k-point for the optics, 69 empty bands) and 38 min (130 empty bands, k·p interpolation between the k-points) on 16 vCPUs.", "Together these used 24 vCPU-hours."]}}